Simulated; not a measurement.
{"formula": "CuSBr", "space_group": "P-3m1", "property": "band gap", "method": {"name": "HSE06, without phonons or spin–orbit coupling", "program": "dft", "known_error": "In our tests HSE06 closed several narrow gaps, of up to 0.3 eV, and an optical one of 0.75 eV. A zero can also be false where the real crystal has a lower symmetry."}, "notes": ["The calculation keeps the crystal's symmetry, so it could miss a gap that needs orbitals or charges to order, or atoms to pair.", "The remaining notes are on the crystal's structure and ground state.", "r²SCAN binds monovalent Cu in halides too weakly against divalent Cu and the metal, by 0.3 to 0.5 eV for each Cu atom in our tests against measurement. So it makes the real CuCl, CuBr and CuI unstable, and halides with less Cu too stable."], "values": {"band_gap_eV": 0.0}, "structure": {"cell": {"a": 3.64, "c": 10.455}, "sites": [["Cu", "2d", "1/3", "2/3", 0.2084], ["S", "2c", 0, 0, 0.0956], ["Br", "2d", "1/3", "2/3", 0.6509]], "relaxed_in": "r²SCAN+rVV10", "starting_structure": "a calculated one from the Alexandria database"}, "ground_state": {"method": "r²SCAN+rVV10", "program": "dft", "energy_above_hull_meV_per_atom": 12, "band_gap_eV": 0.0, "magnetic_order": "none"}, "notes_on_the_results": {"notes": ["The remaining notes are on the crystal's structure and ground state.", "The crystal's relaxation began in space group C2/m with 6 atoms in the primitive cell, and ended within 0.03 Å of the higher symmetry of space group P-3m1."]}, "run_times": {"this_property": ["HSE06 single point with band energies (6 atoms, 144 k-points, bands at 3 k-points): 43 s on 16 vCPUs (Intel Xeon).", "HSE06 single point (6 atoms, 144 k-points): 14 s on 16 vCPUs (AMD EPYC).", "Together these used 15 vCPU-minutes."]}}